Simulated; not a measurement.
{"what": "Modifying a surface, as before an etch: OH replaced by F, on hydroxylated MgO(111), with 13.1 bridging OH per nm²", "coverage": "9 exchanges in the cell, which is 9.8 per nm², or 3/4 for each (1×1) cell of the unreconstructed face", "series": "The coverage changes, through 1, 3, 6, 9 and 12 in the cell.", "method": "Plane-wave PAW DFT in our DFT code, with a smooth cutoff centred on 570 eV, a Γ-centred 2×2 mesh, a dipole correction, and Gaussian smearing of 0.02 eV, extrapolated to zero. Slabs and gases were relaxed in r²SCAN+rVV10. RPBE, rev-vdW-DF2 and HSE06 are single points on the r²SCAN+rVV10 structures and lattice, and of those only rev-vdW-DF2 has dispersion. The cell keeps the untreated lattice, so a modified layer can be strained. Energies have no zero-point, thermal or spin–orbit terms, and none is a barrier. Each slab's energy had a search for lower electronic states, spin-polarised ones included (a lighter one in HSE06). Each gas is the lowest of a few shapes, in each functional's own lowest spin, which needn't be the measured ground state.", "starting_surface": "Mg₃₆H₂₄O₄₈, over 91.5 Å². The slab was cut from the bulk crystal, with 3 layers of Mg, of which the lowest is held. Both its outer planes are of OH.", "search": "Basin hopping with short anneals, on the learned potentials PET-MAD-XS and PET-MAD-S (1.6), which have no spin, tried 19,680 structures, with the added atoms on the surface, in its bonds and beneath it. The lowest structures at a lower coverage (repeated at other sites) and with other added elements were also tried here, first on a learned potential. The surface's own atoms could move, but none was added or lost beyond the exchange, which fixes only the net composition. A structure didn't count if a molecule had come off (but for a hydride that hydrogen bonds hold), if two like added atoms had bonded, if one lay among the held atoms, or if it stood over 6 Å above the starting top. DFT calculated 16 of them and relaxed 6, with PET-MAD-S choosing the optimiser's steps. The lowest in this cell needn't be the real surface's form, nor one that it can reach.", "known_errors": "This surface's values haven't been checked against measurements. On elemental metals, r²SCAN+rVV10 overbound 14 measured adatoms by a mean 12% of their bonds (0.41 eV), and RPBE erred by 5%. Against nine measured enthalpies of reactions among main-group gases, the bare electronic energies were off by a mean 2% (0.16 eV) in r²SCAN+rVV10, 8% in RPBE, 5% in rev-vdW-DF2 and 2% in HSE06. Against four of tungsten's fluorides, which also lack spin–orbit coupling, r²SCAN+rVV10 overbound by a mean 7% (0.9 eV). Removal energies haven't been checked against measurements, and aren't etch rates. They can jump by several eV between coverages, with how well the hole heals. Of about 1,600 whose remaining atoms another calculation also reached, a fifth were over 10% lower with the rest in its lowest known form. RPBE's removal energies can be far below the others'. In one test each on Si, TiN and HfO₂, relaxing the slabs in RPBE at its own volume raised them by 1, 5 and 19% (up to 0.65 eV), which closed under a fifth of that difference. A second search, twice as hard and from another seed, ended over 0.05 eV a cell above or below the first in 3 of 78 plain overlayers, and in 33 of 76 rebuilt layers. Those 33 differed by a median 3% of the mean reaction energy (0.04 eV), and four by over 10%. On the same structures and one k-point, VASP differed from our DFT code by a mean 0.7% in both 173 reaction energies (0.01 eV) and 100 removal energies (0.03 eV).", "lowest_structure_in_r²SCAN+rVV10": "The added atoms lie on the surface, and break none of its back bonds.", "reaction_energies_eV (negative is downhill)": [{"reaction": "OH(surface) + HF(g) → F(surface) + H₂O(g)", "mean_from_the_starting_surface": {"r²SCAN+rVV10": -0.76, "RPBE": -0.86, "rev-vdW-DF2": -0.74, "HSE06": -0.79}, "methods_on_its_sign": "they agree", "mean_from_6_to_9_in_the_cell": {"r²SCAN+rVV10": -0.61, "RPBE": -0.69, "rev-vdW-DF2": -0.58, "HSE06": -0.63}}, {"reaction": "OH(surface) + 1/2 F₂(g) → F(surface) + 1/2 O₂(g) + 1/2 H₂(g)", "mean_from_the_starting_surface": {"r²SCAN+rVV10": -1.09, "RPBE": -1.19, "rev-vdW-DF2": -1.03, "HSE06": -1.08}, "methods_on_its_sign": "they agree"}], "taking_off_an_atom": {"about": "The energy to take one atom of the surface into the gas, alone or with ligands from within 5 Å. PET-MAD-S ranked up to 12 unlike atoms that have enough within that reach, mostly with only their own and the nearest others, and DFT relaxed what the easiest of those left behind. That had no further search, so each value is an upper bound on its reaction's energy in this cell. A lone atom was taken from a modified site. Bonds and moves are net changes, since a like atom can drop into the hole. Only these products were tried.", "from_this_surface": [{"leaves_as": "MgF₂(g)", "its_unpaired_electrons_in_r²SCAN+rVV10": 0, "energy_eV": {"r²SCAN+rVV10": 7.05, "RPBE": 4.98, "rev-vdW-DF2": 6.19, "HSE06": 6.17}, "methods_on_the_sign": "they agree", "bonds_cut": {"Mg–O": 3, "Mg–F": 5}, "its_ligands": "It had 2 of its 2 ligands already.", "atoms_tried": 2, "largest_move_of_the_rest_Å": 0.19}]}, "the_modified_layer": {"about": "All in r²SCAN+rVV10, as means over each group. For the surface's own atoms, two numbers are the values before and after the modification. Bonds are judged by distance. A back bond joins two of the starting surface's atoms, other than H and terminal groups, and counts as broken once it's 25% longer or another atom has gone into it. ICOHP (more negative for a stronger covalent bond, and not a bond energy) and the bond order ICOBI come from our DFT code's own, still provisional projection, and compare only between bonds of the same elements. Bader's charges are left out where their basins are in doubt. Löwdin's depend on the projection, and show only trends. An H on an anion can lie near enough to Mg to count as bonded to it, here and in the removals, which is only a contact.", "added_atoms": [{"atoms": "9 F, bonded to 3 Mg", "height_over_those_Å": 0.98, "Bader_charge_e": -0.91, "Löwdin_charge_e": -0.78, "F–Mg": {"length_Å": 1.972, "ICOHP_eV": -1.3, "ICOBI": 0.1}}], "lowest_and_highest_added_atom_over_the_starting_top_Å": [-1.06, -1.04], "mean_distance_to_the_nearest_like_added_atom_Å": {"F": 2.96}, "the_surface's_atoms": [{"atoms": "9 Mg, bonded to 2 F of the added atoms", "rise_Å": 0.0, "Bader_charge_e": [1.75, 1.76], "change_of_Löwdin_charge_e": 0.03, "back_bonds_an_atom": {"before": 6.0, "kept": 4.0, "lost_in_the_exchange": 2.0}, "kept_back_bonds": {"to": "O", "length_Å": [2.08, 2.078], "ICOHP_eV": [-1.39, -1.38], "ICOBI": [0.135, 0.139]}}, {"atoms": "3 Mg, bonded to 3 F of the added atoms", "rise_Å": -0.01, "Bader_charge_e": [1.75, 1.76], "change_of_Löwdin_charge_e": 0.04, "back_bonds_an_atom": {"before": 6.0, "kept": 3.0, "lost_in_the_exchange": 3.0}, "kept_back_bonds": {"to": "O", "length_Å": [2.102, 2.095], "ICOHP_eV": [-1.35, -1.31], "ICOBI": [0.134, 0.136]}}], "broken_back_bonds_in_the_cell": 0}, "levels_eV": {"about": "The edges are the highest filled and lowest empty levels on the mesh, from the vacuum over the top face. The whole slab's are often states of its untreated back, so the upper half's take only levels with a third or more of their weight above about the starting slab's middle, and can jump by 1 eV or more as a level crosses that share. They are a thin slab's, which may be surface states, and aren't the bulk's ionisation energy or electron affinity.", "edges": {"r²SCAN+rVV10": {"before": {"whole_slab": [-3.83, -0.58], "upper_half": [-3.83, -0.58]}, "after": {"whole_slab": [-6.82, -3.52], "upper_half": [-6.82, "none near the gap"]}}, "HSE06": {"before": {"whole_slab": [-4.51, -0.66], "upper_half": [-4.51, -0.66]}, "after": {"whole_slab": [-7.62, -3.72], "upper_half": [-7.62, "none near the gap"]}}}, "rise_of_the_vacuum_level_over_the_held_atoms'_potential": {"r²SCAN+rVV10": 2.97, "RPBE": 2.83, "rev-vdW-DF2": 2.86, "HSE06": 3.08}}, "other_structures": {"others_that_r²SCAN+rVV10_relaxed_to_within_0.01_to_0.2_eV_a_cell": 3, "some_with_other_sites_or_bonds (which needn't be the next lowest)": [{"r²SCAN+rVV10_energy_above_this_one_eV_a_cell": 2.21, "added_atoms": "8 F bonded to 3 Mg; 1 F bonded to 6 Mg, with at least one of those over 0.6 Å above it. Broken bonds of the surface's own: 0."}]}, "structure": {"about": "Relaxed in r²SCAN+rVV10, in Cartesian Å, and without its 60 deepest atoms.", "cell": [[10.276, 0.0, 0.0], [-5.138, 8.899, 0.0], [0.0, 0.0, 28.0]], "added": ["F 5.99 7.41 9.86", "F 5.99 1.48 9.86", "F -1.70 5.92 9.85", "F -1.70 2.97 9.85", "F 0.85 7.40 9.85", "F 0.85 1.50 9.85", "F 3.41 5.92 9.85", "F 3.41 2.97 9.85", "F 0.86 4.45 9.84"], "others": ["H -1.71 8.90 10.88", "H 3.42 8.89 10.88", "H 6.00 4.45 10.88", "O 3.42 8.89 9.92", "O -1.72 8.90 9.92", "O 6.00 4.45 9.92", "Mg 4.28 7.41 8.88", "Mg 6.85 2.96 8.88", "Mg 6.85 5.93 8.88", "Mg -3.43 8.90 8.88", "Mg 4.28 1.48 8.88", "Mg 1.71 8.89 8.88", "Mg -0.86 7.42 8.88", "Mg 9.42 1.48 8.88", "Mg 4.29 4.45 8.88", "Mg -0.86 4.45 8.87", "Mg 1.71 5.93 8.87", "Mg 1.71 2.96 8.87", "O -2.57 7.41 7.66", "O 5.14 8.90 7.66", "O 0.00 8.90 7.66", "O 5.14 2.96 7.66", "O 5.14 5.93 7.66", "O 7.71 1.48 7.66", "O 0.00 2.96 7.66", "O 0.00 5.93 7.66", "O 2.57 4.45 7.66", "O 7.71 4.45 7.66", "O 2.57 1.48 7.66", "O 2.57 7.41 7.66"]}, "beyond_DFT": {"method": "The RPA is exact exchange and the random-phase approximation's correlation on PBEsol's orbitals, in our DFT code, as single points without spin on the r²SCAN+rVV10 structures, and rSE adds renormalised single excitations. The slabs have one shifted k-point, or 2×2 where that needed a large correction, and 10 Å or more of vacuum, and the response a cutoff of 200 eV, with our DFT code's own corrections for the mesh and that cutoff. A 2×2 mesh moved three such energies by at most 2%, and six with large corrections by 1 to 22% (about 0.02 eV at most). 400 eV moved three on Si(100) by about 1%. These values haven't been checked against measurements.", "k_mesh": "1×1", "reaction": "OH(surface) + HF(g) → F(surface) + H₂O(g)", "mean_from_the_starting_surface_eV": {"RPA": -0.76, "RPA+rSE": -0.77}}, "run_times": ["r²SCAN+rVV10 relaxation of the starting surface in our DFT code, with other functionals' single points (108 atoms): 1,101 s on 16 vCPUs (Intel Xeon).", "r²SCAN+rVV10 relaxations of a gas in our DFT code, with other functionals' single points, 6 runs (2 to 3 atoms): 29 to 1,851 s each on 8 vCPUs (AMD EPYC, Intel Xeon).", "relaxations with the treatment undone, on the learned potential PET-MAD-S (1.6): 150 s on 16 vCPUs (Intel Xeon).", "HSE06 single points in our DFT code, from r²SCAN+rVV10's states (108 atoms): 706 s on 32 vCPUs (AMD EPYC 9755).", "basin hopping on the learned potentials PET-MAD-XS and PET-MAD-S (1.6), 2 runs (99 atoms): 1,592 to 1,998 s each on 16 vCPUs (AMD EPYC, Intel Xeon).", "r²SCAN+rVV10 relaxations of a coverage's candidates in our DFT code, with other functionals' single points, 2 runs (99 atoms): 461 to 2,112 s each on 16 vCPUs (AMD EPYC 9755, Intel Xeon).", "relaxations with a learned potential, and not DFT, 4 runs (99 atoms): 1 to 2 s each on one shared H100.", "r²SCAN+rVV10 relaxations of the surfaces that products leave behind, in our DFT code, with other functionals' single points (96 atoms): 328 s on 16 vCPUs (AMD EPYC).", "HSE06 single points in our DFT code, from r²SCAN+rVV10's states (99 atoms): 52 s on one H100.", "the RPA on PBEsol's orbitals, in our DFT code, 3 runs (3 to 108 atoms): 14 to 41 s each on one H100.", "the RPA on PBEsol's orbitals, in our DFT code (2 atoms): 10 s on one H200."]}